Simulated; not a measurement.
{"formula": "Ba2BiInSe5", "space_group": "Cmc2_1", "property": "vacancy", "of": {"defect": "Ba vacancy", "charge": 0}, "method": {"name": "r²SCAN+rVV10 supercell, relaxed in a fixed cell", "program": "dft", "known_error": "In 25 pure metals the vacancy's energy was 0.3 eV from the measured one on average and up to 1.1 eV off, and five vacancies other than O's in compounds with a gap were 0.2 to 1.1 eV too low; no alloy or metallic compound was checked, and of magnetic compounds only two oxides, whose O vacancies were 0.3 and 0.9 eV too high."}, "notes": ["Only the neutral defect was calculated, though in a crystal with a gap a charged one may cost less.", "An element's sites are numbered in the order in which the structure lists them.", "The values leave out spin–orbit coupling."], "caution": "The crystal's structure or ground state is in some doubt; see the notes after the results.", "values": {"formation_energy_with_its_atom_put_in_its_element_eV": null, "element_as": null, "change_of_net_moment_muB": null}, "structure": {"cell": {"a": 4.325, "b": 19.093, "c": 13.23}, "sites": [["Ba", "4a", 0, 0.1134, 0], ["Ba", "4a", 0, 0.129, 0.3735], ["Bi", "4a", 0, 0.2163, 0.6632], ["In", "4a", 0, 0.442, 0.2438], ["Se", "4a", 0, 0.045, 0.6322], ["Se", "4a", 0, 0.2847, 0.0177], ["Se", "4a", 0, 0.3125, 0.32], ["Se", "4a", 0, 0.3585, 0.6843], ["Se", "4a", 0, 0.4957, 0.914]], "relaxed_in": "r²SCAN+rVV10", "starting_structure": "a measured one from the Crystallography Open Database"}, "ground_state": {"method": "r²SCAN+rVV10", "program": "dft", "energy_above_hull_meV_per_atom": 0, "magnetic_order": "none"}, "notes_on_the_results": {"notes": ["Its energy isn't settled. Of the 71 atoms over 5.5 Å away, it moves 1 by more than the 0.5 Å that is allowed. The largest such move is Se's 0.52 Å, so the supercell may be too small for it, or the crystal unstable. In a supercell of 90 atoms that repeats every 13.2 Å, the calculation gave 7.02 eV for the vacancy on Ba2, against bcc Ba (space group Im-3m). A lone vacancy's energy in this crystal may be very different, so nothing here counts as a value. A learned potential (PET-OMat) gave DFT its first guess. Eight further starting structures for DFT had a new bond between two of the vacancy's anions. One of those gave the lowest form.", "The remaining notes are on the crystal's structure and ground state.", "Spin–orbit coupling narrows the gap in r²SCAN+rVV10 little, if at all. In our tests on such compounds of Pb, Bi or Po, that gap was typically 20 to 30% narrower than HSE06's, which may itself be too wide."]}, "run_times": {"this_property": ["The learned potential PET-OMat, relaxations of a supercell with a vacancy (89 atoms, 2 defect positions): 49 s on 16 vCPUs (AMD EPYC).", "r²SCAN+rVV10 relaxation in a fixed cell, 11 runs (2 k-points): from 41 s (89 atoms, 5 steps) to 2.4 min (89 atoms, 14 steps) on 16 vCPUs (Intel Xeon), summing to 16 min.", "r²SCAN+rVV10 single point, 24 runs (89 atoms): from 21 s (2 k-points) to 85 s (2 k-points, spin-polarised) on 16 vCPUs, summing to 21 min.", "r²SCAN+rVV10 single point (18 atoms, 40 k-points): 46 s on 4 vCPUs (Intel Xeon).", "Together these used 10 vCPU-hours.", "Its runs, timed or not, include those on the perfect crystal, but not any shared ones behind its element's energy."]}}